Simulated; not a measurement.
{"formula": "TiPd", "space_group": "Pmma", "property": "plasma frequency and Fermi velocity", "method": {"name": "r²SCAN", "program": "The DFT code and BoltzTraP2 26.3.1", "known_error": "In our tests on 28 metals, its plasma frequencies missed the measured ones by 13% in the median and were mostly too high, most of all in the magnets Fe and FeSn, at 1.7 and 2.6 times the measured."}, "notes": ["BoltzTraP2 interpolated the bands from 1870 irreducible k-points. The sums over the Fermi surface are at 300 K, without spin–orbit coupling. The plasma frequency is Drude's, unscreened. All electrons are taken to have one mean free path λ, which isn't calculated. Correlations that make electrons heavier are left out.", "These are the figures of the magnetic order that is given, and can change much with that order.", "The remaining notes are on the crystal's structure and ground state.", "A real form can lie above another if it is made at high pressure or temperature. DFT can also misrank two forms, as r²SCAN puts rutile above anatase, and hcp Co above bcc.", "r²SCAN can give a metal moments that are too large, or that the real one lacks, and can choose the wrong order."], "caution": "The crystal's structure or ground state is in some doubt; see the notes after the results.", "values": {"plasma_frequency_eV": 3.83, "rms_fermi_velocity_1e5_m_per_s": 3.11, "resistivity_times_mean_free_path_1e-16_ohm_m2": 11.4, "lowest_plasma_frequency_eV": 3.71, "highest_plasma_frequency_eV": 3.95, "resistivity_times_mean_free_path_along_best_axis_1e-16_ohm_m2": 10.2, "resistivity_times_mean_free_path_along_worst_axis_1e-16_ohm_m2": 12.6}, "structure": {"cell": {"a": 4.508, "b": 2.837, "c": 4.856}, "sites": [["Ti", "2e", 0.25, 0, 0.1934], ["Pd", "2f", 0.25, 0.5, 0.6822]], "relaxed_in": "r²SCAN", "starting_structure": "a calculated one from the Materials Project"}, "ground_state": {"method": "r²SCAN", "program": "dft", "energy_above_hull_meV_per_atom": 6, "magnetic_order": "antiferromagnetic", "kind_of_order_is_decided_in_this_method": false}, "notes_on_the_results": {"notes": ["The plasma frequency is 3.95 eV along a, 3.83 along c and 3.71 along b, with a root mean square of 3.83.", "The resistivity times λ is 10.2 × 10⁻¹⁶ Ω m² along a, 11.8 along c and 12.6 along b, with a harmonic mean of 11.4.", "The remaining notes are on the crystal's structure and ground state.", "The crystal lies 6 meV per atom above another structure of this formula, one built by analogy in space group P31m.", "The magnetic order is undecided, since the lowest states are too close to rank with confidence."]}, "run_times": {"this_property": ["r²SCAN single point with band energies, 10 runs (8 atoms, 1,760 k-points, spin-polarised): from 27 s (bands at 352 k-points) to 93 s (bands at 320 k-points) on 16 vCPUs, summing to 7.3 min.", "BoltzTraP2, band interpolation and Boltzmann transport, 4 runs (8 atoms, 24 bands): from 5 s (125 irreducible k-points) to 24 s (1,870 irreducible k-points) on 4 vCPUs (AMD EPYC), summing to 42 s.", "Together these used 2.0 vCPU-hours."]}}